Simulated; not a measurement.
{"film": "amorphous In–Ga–Zn oxide (In:Ga:Zn = 2:3:1)", "defect": "one added H", "method": "Plane-wave PAW DFT in VASP 6.6.1, with the potentials In_d, Ga_d_GW, Zn, O and H, at 450 eV, in a periodic amorphous cell of about 72 metal atoms, made self-consistent at the one k-point (¼, ¼, ¼). Each run begins with a rough one in PBEsol, which in a charged cell gives a BRMIX warning, as it starts from neutral atoms. Every run is a single point at a structure that r²SCAN relaxed in our DFT code, in a cell that a learned potential had quenched. A defect's structure is a minimum from a search about one site. It needn't be the lowest there, nor its charge the stable one. The cell has one defect for about 100 O, and a uniform background cancels any charge. Its O are matched to the perfect film's by the least movement, which also names any vacant site, and a distance from the defect is from the nearest of that site and its H. r²SCAN and LAK are meta-GGAs, and HSE06 is a screened hybrid. A shift is a core electron's binding energy, as XPS sees it, less its element's mean in the perfect cell. An initial-state shift has no hole, and is that of the depth of r²SCAN's 1s level, for the metals too. A shift with the hole comes from the cost in total energy of taking an electron from one atom's O 1s, In 3d, Ga 2p or Zn 2p shell and out of the cell, while the valence electrons relax, without spin, and the atoms and the other core electrons are held. That cost less the 1s level's depth is set against its mean over eight O, or two atoms of that metal, drawn at random from the perfect cell, and the difference is added to the initial-state shift. A defect's cell is aligned with the perfect one on the levels of the half of the atoms that lie furthest from the defect. The atoms described are any hydroxyl's O, the nearest metal to any H on metal and, where electrons are trapped, the nearby metal or pair of metals whose spheres gain most s electrons in r²SCAN. Beside an H, those must also match the metals that hold the electrons in our DFT code. If that leaves no O or no metal, the most changed one is added, which is that within 4 Å whose 1s level the defect moves most, up or down. In, Ga and Zn count as bonded to O within 2.65, 2.35 and 2.5 Å, and to H within 2.45, 2.2 and 2.25, and H to O within 1.3.", "film's_making": "The film is modelled by 8 cubic, periodic and stoichiometric cells of 174 atoms, with no surface and no hydrogen of their own. A learned potential cooled each from a melt, at 10 K/ps from 1,900 to 700 K, at no pressure. r²SCAN relaxed the cells to zero pressure, though a cube keeps a shear stress of about 1 GPa, and aged them: it put a vacancy (neutral, and +2) or a proton at each O, or a hydride beside each metal atom, relaxed, undid that and relaxed again, and kept any form that was over 0.04 eV lower with no O–O or metal–metal bond. A wider search can still find lower ones. A sputtered or ALD film isn't made so, and its structure may differ.", "known_errors": "An initial-state shift can have the wrong sign beside a defect: in our first 450 or so defects, r²SCAN's hole added 0.4 to 1.0 eV at a hydroxyl, and took 0.3 to 1.0 eV from a metal with trapped electrons, 0.2 ± 0.1 from a hydride's metal and 0.1 ± 0.2 from an O beside a vacancy. Beside a charged defect that was alone, with no free carriers, the shifts would be roughly 0.2 eV higher for each positive charge and lower for each negative one, which can be 100% of them, and that isn't added. The few drawn atoms leave the zero of the shifts with a hole unsure by about 0.04 eV, or 8% of a shift of 0.5 eV. In five defects' cells, a cutoff of 600 eV or four k-points moved r²SCAN's shifts by at most 0.01 eV, or 2% of their mean size. Between gases, such shifts were within about 5% of those of PySCF with all electrons, though each metal had only two or three gases. No larger cell was tried, and no second code has repeated a film.", "lab_check": "Against hydroxyls' measured O 1s shifts in eight crystalline hydroxides and oxyhydroxides, r²SCAN's were 14% (0.16 eV) off on average, mostly too small, which passes our bar of 25%. LAK's and HSE06's were 12% off. In amorphous InGaZnO₄, ZnGa₂O₄ and ZnAl₂O₄, seven separations of O 1s from a metal's line, less the same in that metal's own oxide, were 92% (0.23 eV) off in r²SCAN, which misses that bar, though the sources themselves scatter by 0.1 to 0.3 eV. The shifts of metal–metal bonds in GaSe and InSe had the right sign and were 33% too small, but are too few for a test. No shift at a vacancy or a hydride was checked.", "series": "XPS shifts: added H atoms in amorphous In–Ga–Zn oxide (In:Ga:Zn = 2:3:1)", "cell": {"name": "cell 2, site 117", "atoms_with_no_defect": "In24 Ga36 Zn12 O102", "side_Å": 12.98, "film's_density_g/cm³": 5.81}, "charge": "−1", "hydrogen_is": "a hydroxyl", "atoms_within_4_Å_of_the_defect_or_described_below,_by_their_numbers_in_this_cell,_xyz_in_Å": "H 174: 0.00 0.00 0.00; O 98: -0.07 -0.30 0.94; O 79: -0.43 0.53 -1.47; O 117: -0.22 -2.39 -0.80; Ga 46: 1.40 -0.65 2.02; Ga 57: -1.15 2.14 -0.88; Ga 45: -0.99 -2.28 0.85; O 83: 2.48 1.14 -0.30; O 138: -1.94 1.96 0.76; In 7: -1.40 -1.12 -2.23; In 20: 1.51 0.93 -2.28; O 77: 0.52 2.94 -0.92; In 16: -0.32 1.93 2.46; Ga 59: 1.75 2.62 0.66; O 130: 0.58 -2.44 2.08; O 102: 1.75 -1.16 -2.72; O 104: -2.00 -1.60 2.39; O 85: -2.88 -1.82 -0.80; O 129: 0.65 0.04 3.58; O 152: 3.12 -1.10 1.97", "about_this_form": ["In r²SCAN this form's highest filled level lies over the conduction edge or within 0.3 eV of it, so in a larger cell the band may take its electrons.", "Its H is bonded as at charge +1, and metals nearby trap the two further electrons. Except in Ga-rich films with no In, such forms nearly always lie over their site's form at +1 in HSE06, even with the Fermi level at the conduction edge."], "atoms": [{"line": "O 1s of atom 98", "is": "a hydroxyl's O", "neighbours_(and_how_many_O_each_metal_has)": "Ga at 1.86 Å (4 O), Ga at 2.18 Å (5 O); H at 0.990 Å", "from_the_defect_Å": 0.99, "in_the_perfect_film": "Ga at 1.82 Å (4 O), Ga at 1.98 Å (5 O), In at 2.10 Å (5 O)", "moved_from_there_Å": 1.64, "initial-state_shift_in_r²SCAN_eV": 0.29, "of_which_the_change_from_the_perfect_film_eV": 0.26, "shift_with_the_hole_eV": {"r²SCAN": 0.75, "LAK": 0.83, "HSE06": 0.7}}, {"line": "In 3d of atom 16", "is": "a metal with a share of the trapped electrons", "neighbours": "O at 2.19, 2.21, 2.35 and 2.39 Å; nearest metal Ga at 2.83 Å", "from_the_defect_Å": 3.14, "in_the_perfect_film": "O at 2.07, 2.08, 2.10, 2.21 and 2.28 Å; nearest metal Ga at 3.01 Å", "moved_from_there_Å": 0.32, "s_electrons_gained_in_r²SCAN": 0.14, "initial-state_shift_in_r²SCAN_eV": 0.07, "of_which_the_change_from_the_perfect_film_eV": -0.16, "shift_with_the_hole_eV": {"r²SCAN": -0.63, "LAK": -0.62, "HSE06": -0.71}}, {"line": "Ga 2p of atom 59", "is": "a metal with a share of the trapped electrons", "neighbours": "O at 1.91, 1.98, 1.98 and 2.03 Å; nearest metal In at 2.83 Å", "from_the_defect_Å": 3.22, "in_the_perfect_film": "O at 1.85, 1.89, 1.90, 1.98 and 1.99 Å; nearest metal Ga at 3.24 Å", "moved_from_there_Å": 0.3, "s_electrons_gained_in_r²SCAN": 0.08, "initial-state_shift_in_r²SCAN_eV": 0.18, "of_which_the_change_from_the_perfect_film_eV": 0.01, "shift_with_the_hole_eV": {"r²SCAN": -0.41, "LAK": -0.47, "HSE06": -0.47}}], "other_atoms_within_4_Å": {"columns": "the atom (and its neighbours), its distance from the defect in Å, its initial-state shift in r²SCAN, and the change in that from the perfect film, in eV", "rows": ["O 79 (In2Ga) 1.62 0.03 0.18", "O 117 (InGa2) 2.53 -0.38 -0.07", "Ga 46 (4 O) 2.54 0.48 -0.01", "Ga 57 (4 O) 2.58 -0.08 0.02", "Ga 45 (5 O) 2.63 0.36 -0.06", "O 83 (InGa2) 2.75 0.20 0.03", "O 138 (InGa2) 2.86 -0.15 -0.42", "In 7 (6 O) 2.87 -0.32 -0.01", "In 20 (6 O, was 5 O) 2.89 0.29 0.11", "O 77 (InGa3, was Ga3) 3.13 0.24 -0.16", "O 130 (InGa3) 3.26 0.50 0.03", "O 102 (InGaZn) 3.43 -0.32 -0.07", "O 104 (In2Ga2) 3.50 0.56 -0.08", "O 85 (InGaZn, was InGa2Zn) 3.50 -0.07 -0.46", "O 129 (In2GaZn) 3.63 0.07 -0.07", "O 152 (InGaZn, was InGa2Zn) 3.85 0.07 -0.33"]}, "initial-state_shifts_in_r²SCAN_of_the_cell's_101_O_other_than_a_hydroxyl's": {"mean_change_from_the_perfect_film_of_the_11_within_4_Å_eV": -0.13, "greatest_eV": {"here": 1.0, "at_the_same_sites_in_the_perfect_film": 1.0}, "number_over_+0.8_eV": {"here": 1, "at_the_same_sites_in_the_perfect_film": 1}}, "rough_addition_to_the_shifts_beside_the_defect_if_it_were_alone,_with_no_background_or_free_carriers,_as_a_point_charge_in_the_film's_calculated_static_permittivity_eV": -0.2, "mean_seconds_for_one_hole_on_16_vCPUs,_with_the_last_two_starting_from_r²SCAN's_orbitals": {"the start in PBEsol": 448, "r²SCAN": 544, "LAK": 571, "HSE06": 2907}, "run_times": ["r²SCAN ground state, with core levels and field gradients, in VASP, 2 runs (174 to 175 atoms): 697 to 810 s each on 16 vCPUs (AMD EPYC).", "single points with a core hole in r²SCAN, then LAK, then HSE06, in VASP, 3 runs (175 atoms): 3,470 to 6,099 s each on 16 vCPUs (AMD EPYC, Intel Xeon).", "LAK ground state, with core levels and field gradients, in VASP (175 atoms): 791 s on 16 vCPUs (Intel Xeon).", "HSE06 ground state, with core levels and field gradients, in VASP (175 atoms): 2,672 s on 16 vCPUs (AMD EPYC)."]}